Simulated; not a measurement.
{"formula": "CeTe3", "space_group": "Cmcm", "property": "relaxed structure and ground state", "method": {"name": "optB88-vdW", "program": "VASP 6.6.1", "in_general": "The crystal is relaxed with density functional theory in VASP, a plane-wave PAW code, using optB88-vdW, a nonlocal van der Waals functional, with spin. DFT starts from a learned potential's guess (PET-MAD or PET-OMat) where that lies near the starting structure, and from the starting structure too where the guess goes far. A few collinear magnetic orders are tried wherever a moment survives, and the relaxation keeps the starting symmetry unless such an order lowers it. All this is at 0 K, for perfectly ordered crystals, without zero-point energy, spin–orbit coupling or a Hubbard U. VASP gives the energies, forces and stresses, and our own optimiser moves the atoms and the cell, with the stress corrected for the finite cutoff.", "caveats": ["A partly filled f shell can have several states, which VASP didn't search, so this one may not be the lowest. We haven't tested this functional against measurements on such crystals.", "The ground state's runs didn't search the filling of the open d or f shell, so a state of lower energy, perhaps with a gap, may have been missed."]}, "notes": ["Ce's 4f electrons are in the valence. Functionals often place such levels poorly, and we haven't tested optB88-vdW on them.", "A partly filled f shell can have several states, which VASP didn't search, so this one may not be the lowest. We haven't tested this functional against measurements on such crystals."], "caution": "Some of these results are doubtful; see the notes after them.", "structure": {"cell": {"a": 4.439, "b": 25.888, "c": 4.44}, "sites": [["Ce", "4c", 0, 0.1685, 0.25], ["Te", "4c", 0, 0.2959, 0.25], ["Te", "4c", 0, 0.5725, 0.25], ["Te", "4c", 0, 0.9277, 0.25]], "relaxed_in": "optB88-vdW", "starting_structure": "a calculated one from the Materials Project", "before_relaxation": {"space_group": "Cmcm", "cell": {"a": 4.391, "b": 26.255, "c": 4.393}, "sites": [["Ce", "4c", 0, 0.1689, 0.25], ["Te", "4c", 0, 0.2951, 0.25], ["Te", "4c", 0, 0.5741, 0.25], ["Te", "4c", 0, 0.9261, 0.25]]}}, "values": {"volume_Å3_per_atom": 31.89, "density_g_per_cm3": 6.81, "formation_energy_eV_per_atom": -1.008, "band_gap_eV": 0.0, "magnetic_order": "antiferromagnetic", "net_spin_moment_μB_per_formula_unit": 0.0, "largest_atomic_spin_moment_μB": 0.79}, "notes_on_the_results": {"notes": ["Relaxed CeTe₃: space group Cmcm, 8 atoms in the primitive cell, 31.89 Å³ per atom, 6.81 g/cm³", "Neighbours: Ce has 9 Te at 3.27 to 3.34 Å. Te1 has 5 Ce (4 at 3.27 and 1 at 3.30 Å). Te2 has 4 Te at 3.14 Å and 2 Ce at 3.33 Å. Te3 has 4 Te at 3.14 Å and 2 Ce at 3.34 Å.", "The strongest bonds, judged by their lengths, form layers, and the shortest contact between those is Te–Te at 4.35 Å.", "Formation energy: −1.008 eV per atom, from fcc Ce (space group Fm-3m) and trigonal Te (space group P3_121).", "Magnetism: antiferromagnetic, with no net moment. Spins are opposed in all of the Ce–Ce pairs at 4.44 Å and in half at 5.26 Å. The spins form alternating (111) layers, 3.1 Å apart. The pairs that Te bridges at over 140° are Ce–Te–Ce at 6.28 Å (147°), all parallel. The moments within atomic spheres, whose radii are about 0.4 of each atom's shortest bond and so grow with it, are Ce ±0.79 μB.", "This is the lowest state found from nine collinear starts. On the structure relaxed from parallel spins, rougher runs with fewer k-points give the states these energies in meV per Ce, by the share of Ce–Ce pairs that are opposed: none at 4.37 Å, none at 4.50 Å, all at 5.25 Å, none at 6.27 Å and none at 9.07 Å, −32; this order (all at 4.37 Å, all at 4.50 Å, half at 5.25 Å, none at 6.27 Å and half at 9.07 Å), −32; none at 4.37 Å, all at 4.50 Å, half at 5.25 Å, all at 6.27 Å and all at 9.07 Å, −5.5; none at 4.37 Å, all at 4.50 Å, half at 5.25 Å, all at 6.27 Å and none at 9.07 Å, −5.4; parallel, 0. With each relaxed and with the full k-points, this state lies 23 meV per Ce below parallel spins. The order that is lowest in the list has no final run to set against this one, so the pattern of the opposed spins is in doubt. The list leaves out further states, from −0.6 up.", "This order strains the crystal by up to 0.5%, which is averaged out in the structure above.", "Band gap (optB88-vdW): none, so it is a metal. The density of states at the Fermi level, averaged over about 0.1 eV, is 1.07 per eV per atom."], "on_the_method": {"caveats": ["The order that is lowest in the list has no final run to set against this one, so the pattern of the opposed spins is in doubt."]}}, "run_times": {"this_calculation": ["VASP, optB88-vdW single point, 7 runs (8 atoms, light settings): from 76 s (20 k-points, spin-polarised) to 6.8 min (96 k-points, spin-polarised) on 16 vCPUs, summing to 21 min.", "VASP, optB88-vdW single point, 9 runs (16 atoms, spin-polarised): from 4.5 min (80 k-points, light settings) to 17 min (48 k-points, light settings) on 32 vCPUs, summing to 85 min.", "The learned potential PET-OMat, finite-difference Hessian to precondition DFT's relaxation, 6 runs: from 8 s (8 atoms) to 10 s (16 atoms) on 4 vCPUs, summing to 55 s.", "VASP, optB88-vdW relaxation, 3 runs (8 atoms, spin-polarised): from 19 min (96 k-points, 5 steps) to 36 min (96 k-points, 8 steps) on 16 vCPUs, summing to 85 min.", "VASP, optB88-vdW relaxation, 4 runs (16 atoms, spin-polarised): from 44 min (48 k-points, 5 steps) to 2.2 h (120 k-points, 5 steps) on 32 vCPUs (AMD EPYC), summing to 4.7 h.", "VASP, optB88-vdW single point with band energies, 3 runs (16 atoms, 120 k-points, bands at 146 k-points, spin-polarised): 21 to 44 min each on 32 vCPUs (AMD EPYC), summing to 1.7 h.", "Together these used 279 vCPU-hours."]}}